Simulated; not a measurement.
{"material": "amorphous SiO₂/largely crystalline HfO₂ with an oxide layer of Tb, at 10.9×10¹⁴ cations/cm²", "family": "thinner and thicker dipole layers between amorphous silica and largely crystalline hafnia", "design": {"dopant": "Tb", "codopant": null, "share": 50, "cations": 12}, "added_cations_1e14_per_cm2": {"Tb": 10.88}, "method": "Learned potentials made this structure. NEP89 quenched the two films, and PET-MAD relaxed them, and then, with every mass set to 25 u, melted the middle of the stack at 5000 K, held it at 3200 K for 4.5 ps, cooled it to 1400 K in 9 ps and then to 100 K, and relaxed it. r²SCAN in our DFT code at 500 eV (PAW, Γ point, dipole correction) then relaxed it for up to 12 steps, towards 0.12 eV/Å. Atoms tagged 0 stayed where the potentials put them, and those tagged 2 moved as one body. The undoped stacks' and crystalline oxides' values were calculated beforehand in our DFT code, with the same PAW files. A threshold shift is the vacuum step of a blank, which is the same stack with a layer of HfO₂, less this stack's. The learned potential is poor for open 4f shells, so it melted Y in place of Tb, and only the DFT relaxation tells the two apart. There Tb is trivalent, with its 4f electrons held in the core, so their levels are left out of the gap. The blank's layer has as many cations as this one. What HSE06 adds to the blank is taken from a blank with eight. No cell was tested for whether bonds still join the silica to the hafnia.", "check_against_measurements": "At this dose the method failed its check. With La, Al and Y, mean shifts from the blank were 0.37 V off, where predicting no shift gives 0.29, though the three came out in the measured order. From the stack with no layer, which wasn't the check's zero, they were 0.20 V off. The measured values were interpolated or scaled from other doses, and the other elements and quantities are unchecked at this one. No measured shift was compared for Tb.", "limits": "There is no silicon channel, gate metal or fixed charge, and the layer was put at the interface by hand. The potentials have no explicit long-range electrostatics. PET-MAD's energies favour large dipoles more than r²SCAN's do, so it probably exaggerates differences between layers. The slab's free faces can set its gap. The melt's height is fixed by an assumed volume for each oxide, which the added thickness mostly repeats.", "note": "This is one small glass. Its step scatters from glass to glass by 0.6 to 1.2 V, depending on the layer, so only the mean of many is a prediction. A state's shares are as our DFT code divides it among the atoms, and another division would give other shares.", "caution": "Some of these results are doubtful; see the notes after them.", "zero_of_the_shifts": "The blank only adds HfO₂ to HfO₂, which should shift nothing, yet its vacuum step lies 0.41 ± 0.05 V from that of the stack with no layer, for an unknown cause. So the zero of these shifts is unsure by about that much, and those from the blank were mostly more negative than the measured ones.", "threshold_shift_of_all_cells_V": {"mean": -0.633, "standard_error": 0.089, "cells": 128, "mean_from_the_stack_with_no_layer": -0.223}, "r2SCAN": {"vacuum_step_hafnia_less_silica_eV": -1.432, "slab_gap_eV": 3.983, "highest_filled_state_shares": {"Si": 0.04, "O": 0.94, "Hf": 0.0, "Tb": 0.01}, "lowest_empty_state_shares": {"Si": 0.02, "O": 0.5, "Hf": 0.08, "Tb": 0.39}, "threshold_shift_V": -0.071, "largest_force_left_eV_per_angstrom": 0.81, "dopants": {"Tb": {"effective_coordination_number": 5.71, "oxygen_bond_angstrom": 2.289, "share_of_its_oxygens_on_Si": 0.46, "share_of_its_oxygens_on_Hf": 0.49}}, "Si_O_Si_bridges": 39, "oxygens_on_one_Si": 17, "O_O_bonds": 0}, "structure_from_the_learned_potentials": {"cell_angstrom": [10.5, 10.5, 30.0], "elements": "Si O O Si O O Si O O O O O O O O O O O Si Si O Si O O O O Si Si O O Si O O Si Si O Si O Si Si O O O O Si Si O O O O O O O Si Si O O O Si Si Si O O Si O O O Si O O O Si O O O O Hf O O O O Hf O O O O Hf O O O O O O Hf O Hf O O Hf O O O O Hf Hf Hf Hf Hf O Hf Hf Hf Hf O Hf Hf Hf O Hf O O O O Hf O Hf O O O O O O O O O O Hf O O Hf O Hf O O Tb O Tb Tb O O O Tb O O Tb O O O O O O Tb Tb Tb Tb O O Tb Tb O O Tb O O", "tags": "001001101000110110010000100110111011001001111000011011011100100101110101111211211112112222121222212212221121211121221122111221112212122211222112111111111111111111111111111111", "positions_angstrom": [[9.808, 4.388, 5.922], [6.827, 3.411, 7.716], [9.916, 7.076, 12.094], [0.954, 9.727, 6.37], [6.502, 7.398, 5.374], [4.244, 7.981, 9.761], [3.035, 4.582, 9.266], [2.878, 5.903, 8.278], [8.517, 7.441, 9.743], [0.759, 0.532, 5.384], [5.803, 4.938, 5.926], [9.678, 7.114, 7.377], [5.705, 6.861, 11.874], [4.186, 3.034, 11.82], [9.866, 4.404, 7.537], [2.207, 9.105, 10.941], [6.151, 1.15, 12.147], [4.779, 7.23, 7.211], [6.358, 0.833, 6.358], [7.504, 9.793, 16.16], [8.28, 4.0, 5.528], [10.03, 7.358, 5.814], [0.396, 3.266, 5.429], [7.738, 0.859, 7.256], [6.117, 4.684, 10.069], [0.888, 8.255, 5.688], [6.811, 3.658, 6.119], [10.047, 1.431, 10.588], [10.291, 5.117, 13.949], [4.859, 0.7, 7.074], [10.488, 4.13, 9.057], [5.98, 4.556, 12.852], [8.499, 4.477, 16.036], [3.263, 0.778, 7.508], [5.803, 3.453, 9.02], [3.304, 5.342, 10.656], [3.914, 7.117, 8.554], [10.159, 9.804, 7.392], [4.962, 1.684, 11.243], [6.037, 6.415, 6.569], [4.265, 3.652, 8.535], [10.472, 2.807, 15.279], [5.712, 2.054, 9.827], [1.598, 3.856, 9.037], [4.404, 3.958, 13.12], [0.844, 1.93, 6.234], [7.196, 6.24, 7.727], [6.655, 10.052, 5.376], [10.175, 5.834, 5.248], [9.53, 1.304, 12.102], [10.189, 5.476, 9.944], [2.39, 1.992, 6.797], [1.121, 1.016, 10.607], [2.482, 0.122, 10.513], [7.415, 8.677, 5.771], [8.988, 10.492, 16.221], [9.847, 2.938, 9.945], [3.122, 0.647, 9.083], [9.21, 0.554, 7.903], [8.287, 7.394, 8.146], [10.011, 4.364, 15.408], [6.299, 2.237, 5.513], [8.869, 8.301, 5.126], [10.111, 6.795, 13.711], [10.222, 1.77, 7.434], [7.996, 5.56, 11.552], [6.545, 0.369, 16.972], [6.388, 5.431, 11.488], [7.6, 8.695, 7.413], [9.185, 0.506, 9.517], [2.43, 9.941, 7.038], [9.187, 6.383, 10.82], [6.42, 2.564, 21.029], [4.509, 8.125, 18.897], [6.49, 5.25, 21.147], [6.432, 8.853, 24.862], [6.34, 3.968, 19.509], [2.967, 7.935, 20.882], [2.934, 8.856, 24.864], [1.58, 3.026, 19.926], [8.228, 5.344, 18.98], [9.977, 9.227, 19.635], [9.85, 2.541, 20.99], [4.679, 6.45, 22.86], [8.612, 7.909, 18.93], [1.1, 5.35, 19.139], [4.677, 2.452, 24.436], [9.931, 6.414, 24.821], [1.181, 9.175, 23.051], [2.931, 3.601, 24.874], [3.206, 5.176, 17.064], [6.428, 1.16, 24.807], [4.829, 5.458, 19.098], [2.931, 10.29, 23.331], [1.173, 1.205, 22.851], [6.433, 10.291, 23.334], [4.677, 1.2, 22.85], [1.175, 8.173, 19.142], [9.932, 10.294, 23.337], [9.932, 8.858, 24.869], [9.969, 7.806, 21.064], [4.682, 9.173, 23.045], [8.181, 1.204, 22.855], [4.683, 7.706, 24.441], [1.041, 1.382, 20.796], [8.148, 1.414, 20.755], [1.178, 2.452, 24.441], [2.902, 4.205, 18.813], [6.426, 3.601, 24.864], [1.264, 6.669, 20.696], [8.247, 6.615, 20.647], [10.054, 3.927, 19.492], [8.184, 7.707, 24.442], [6.496, 7.731, 20.648], [6.429, 5.041, 23.34], [2.93, 5.042, 23.346], [4.65, 6.755, 20.71], [4.45, 2.914, 19.536], [1.182, 7.709, 24.446], [9.929, 1.162, 24.812], [10.186, 2.655, 17.937], [1.153, 0.107, 15.0], [3.119, 7.679, 16.065], [9.931, 5.044, 23.347], [8.184, 6.453, 22.859], [2.867, 9.395, 19.248], [9.906, 0.017, 21.248], [6.437, 0.043, 21.144], [8.182, 3.927, 23.054], [8.185, 9.175, 23.049], [2.98, 5.362, 21.086], [2.931, 6.414, 24.817], [8.38, 0.136, 19.171], [2.927, 1.159, 24.802], [1.18, 3.928, 23.059], [6.434, 6.411, 24.812], [2.83, 9.449, 15.149], [0.955, 0.222, 19.134], [4.676, 3.924, 23.049], [8.179, 2.455, 24.441], [9.928, 3.604, 24.873], [4.818, 1.332, 20.787], [2.9, 0.302, 21.042], [1.177, 6.455, 22.863], [6.129, 7.688, 13.926], [7.627, 2.114, 14.914], [4.506, 1.437, 17.272], [2.145, 5.88, 15.248], [4.749, 3.026, 14.431], [4.7, 0.206, 19.124], [6.092, 6.23, 15.586], [4.668, 6.726, 17.204], [2.707, 2.617, 17.483], [4.163, 0.382, 15.326], [6.552, 9.292, 19.097], [6.162, 3.256, 17.362], [1.058, 7.438, 14.097], [7.159, 8.392, 16.921], [7.047, 9.622, 14.595], [3.754, 0.612, 11.424], [2.749, 10.103, 17.314], [8.658, 6.62, 16.921], [8.18, 2.053, 17.177], [1.122, 1.273, 16.995], [9.686, 1.04, 14.173], [3.422, 5.171, 13.522], [4.093, 8.508, 13.666], [6.501, 4.096, 15.251], [3.343, 7.39, 11.726], [0.24, 5.434, 16.408], [8.853, 7.215, 14.665], [5.882, 0.992, 14.15], [8.054, 2.862, 19.266], [9.906, 5.274, 21.172]]}, "structure_after_r2SCAN": {"cell_angstrom": [10.5, 10.5, 30.0], "elements": "Si O O Si O O Si O O O O O O O O O O O Si Si O Si O O O O Si Si O O Si O O Si Si O Si O Si Si O O O O Si Si O O O O O O O Si Si O O O Si Si Si O O Si O O O Si O O O Si O O O O Hf O O O O Hf O O O O Hf O O O O O O Hf O Hf O O Hf O O O O Hf Hf Hf Hf Hf O Hf Hf Hf Hf O Hf Hf Hf O Hf O O O O Hf O Hf O O O O O O O O O O Hf O O Hf O Hf O O Tb O Tb Tb O O O Tb O O Tb O O O O O O Tb Tb Tb Tb O O Tb Tb O O Tb O O", "tags": "001001101000110110010000100110111011001001111000011011011100100101110101111211211112112222121222212212221121211121221122111221112212122211222112111111111111111111111111111111", "positions_angstrom": [[9.808, 4.388, 5.922], [6.827, 3.411, 7.716], [10.129, 7.293, 11.881], [0.954, 9.727, 6.37], [6.502, 7.398, 5.374], [4.318, 8.027, 9.701], [3.051, 4.564, 9.245], [2.878, 5.903, 8.278], [8.574, 7.53, 9.717], [0.759, 0.532, 5.384], [5.803, 4.938, 5.926], [9.678, 7.114, 7.377], [5.813, 6.732, 11.676], [4.904, 2.481, 12.208], [9.866, 4.404, 7.537], [2.12, 9.08, 10.752], [6.397, 0.283, 11.663], [4.779, 7.23, 7.211], [6.358, 0.833, 6.358], [8.507, 9.952, 15.635], [8.28, 4.0, 5.528], [10.03, 7.358, 5.814], [0.396, 3.266, 5.429], [7.738, 0.859, 7.256], [6.287, 4.56, 10.035], [0.888, 8.255, 5.688], [6.811, 3.658, 6.119], [10.012, 1.468, 10.581], [10.619, 5.202, 13.495], [4.859, 0.7, 7.074], [10.532, 4.139, 9.022], [6.487, 4.403, 12.693], [9.49, 4.764, 15.877], [3.263, 0.778, 7.508], [5.809, 3.381, 9.013], [3.388, 5.231, 10.654], [3.914, 7.117, 8.554], [10.159, 9.804, 7.392], [5.201, 1.224, 11.156], [6.037, 6.415, 6.569], [4.265, 3.652, 8.535], [11.411, 3.033, 14.916], [5.74, 1.944, 9.775], [1.627, 3.821, 8.991], [5.083, 3.696, 13.253], [0.844, 1.93, 6.234], [7.196, 6.24, 7.727], [6.655, 10.052, 5.376], [10.175, 5.834, 5.248], [9.362, 1.382, 12.055], [10.308, 5.531, 9.847], [2.39, 1.992, 6.797], [1.092, 1.037, 10.863], [2.433, 0.104, 10.482], [7.415, 8.677, 5.771], [10.005, 10.634, 15.636], [9.879, 2.969, 9.943], [2.984, 0.74, 9.073], [9.21, 0.554, 7.903], [8.287, 7.394, 8.146], [10.878, 4.578, 14.999], [6.299, 2.237, 5.513], [8.869, 8.301, 5.126], [10.815, 6.866, 13.327], [10.222, 1.77, 7.434], [8.198, 5.68, 11.476], [7.683, 0.56, 16.551], [6.623, 5.385, 11.382], [7.6, 8.695, 7.413], [9.222, 0.503, 9.521], [2.43, 9.941, 7.038], [9.368, 6.487, 10.714], [7.636, 2.989, 20.575], [5.69, 8.594, 18.424], [7.675, 5.699, 20.712], [7.638, 9.29, 24.382], [7.525, 4.397, 19.063], [4.154, 8.389, 20.398], [4.14, 9.293, 24.384], [2.747, 3.494, 19.494], [9.353, 5.816, 18.58], [11.187, 9.683, 19.161], [11.061, 2.961, 20.561], [5.885, 6.887, 22.38], [9.804, 8.391, 18.476], [2.259, 5.808, 18.63], [5.883, 2.889, 23.956], [11.136, 6.851, 24.341], [2.387, 9.612, 22.571], [4.136, 4.038, 24.393], [4.452, 5.583, 16.683], [7.634, 1.596, 24.327], [6.1, 5.95, 18.612], [4.137, 10.727, 22.85], [2.379, 1.642, 22.371], [7.639, 10.728, 22.854], [5.882, 1.637, 22.37], [2.372, 8.628, 18.646], [11.138, 10.731, 22.857], [11.138, 9.295, 24.388], [11.178, 8.258, 20.588], [5.888, 9.61, 22.565], [9.387, 1.64, 22.374], [5.888, 8.143, 23.96], [2.246, 1.813, 20.324], [9.345, 1.86, 20.281], [2.384, 2.889, 23.961], [4.131, 4.63, 18.401], [7.631, 4.038, 24.383], [2.459, 7.12, 20.196], [9.422, 7.072, 20.217], [11.259, 4.332, 19.065], [9.389, 8.144, 23.961], [7.69, 8.18, 20.194], [7.635, 5.478, 22.86], [4.135, 5.479, 22.866], [5.86, 7.208, 20.22], [5.594, 3.466, 19.29], [2.387, 8.146, 23.966], [11.135, 1.599, 24.331], [11.348, 3.059, 17.536], [2.229, 0.496, 14.604], [4.138, 8.113, 15.799], [11.137, 5.481, 22.867], [9.39, 6.89, 22.378], [4.086, 9.868, 18.778], [11.125, 0.452, 20.767], [7.656, 0.482, 20.661], [9.387, 4.364, 22.574], [9.391, 9.612, 22.568], [4.168, 5.817, 20.57], [4.137, 6.85, 24.337], [9.596, 0.624, 18.658], [4.133, 1.596, 24.322], [2.386, 4.365, 22.579], [7.64, 6.848, 24.331], [3.863, 9.82, 14.774], [2.174, 0.667, 18.655], [5.882, 4.361, 22.568], [9.385, 2.892, 23.96], [11.134, 4.04, 24.393], [6.015, 1.783, 20.311], [4.095, 0.732, 20.578], [2.383, 6.892, 22.383], [6.588, 8.132, 13.187], [8.662, 2.474, 14.539], [5.684, 1.726, 16.551], [3.242, 6.239, 14.99], [5.79, 3.028, 14.566], [5.875, 0.694, 18.647], [6.8, 6.594, 14.73], [5.895, 7.202, 16.685], [3.954, 3.019, 17.104], [5.481, 0.379, 14.668], [7.721, 9.756, 18.619], [7.283, 3.56, 17.027], [1.927, 7.154, 13.293], [8.174, 8.561, 16.464], [7.978, 9.826, 14.101], [3.761, 0.48, 11.36], [3.969, 10.606, 16.82], [9.959, 6.997, 16.675], [9.292, 2.345, 16.778], [2.302, 1.782, 16.565], [10.706, 1.253, 13.785], [3.952, 4.76, 13.554], [4.467, 8.568, 13.229], [7.527, 4.441, 14.888], [3.402, 7.408, 11.621], [1.319, 5.628, 15.837], [10.09, 7.598, 14.56], [7.144, 1.263, 13.389], [9.27, 3.338, 18.839], [11.104, 5.721, 20.703]]}, "notes_on_the_results": {"known_limit": "Where our DFT code holds a lanthanide's 4f shell in the core, it uses pslibrary's PAW files with an added f projector. That projector was set by agreement with VASP, so a repeat in VASP isn't wholly independent. "}, "run_times": ["melt and quench of 2 cells with the learned potential PET-MAD, 64 runs (174 atoms): 2,714 to 5,619 s each on 4 vCPUs (AMD EPYC, Intel Xeon).", "r²SCAN relaxation in our DFT code, 128 runs (174 atoms): 144 to 793 s each on 16 vCPUs (AMD EPYC, Intel Xeon).", "HSE06 single point in our DFT code, 4 runs (174 atoms): 538 to 1,112 s each on 16 vCPUs (AMD EPYC, Intel Xeon)."]}